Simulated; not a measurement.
{"formula": "Mg4Cu3", "space_group": "P6/mmm", "property": "electric field gradients and quadrupole couplings", "method": {"name": "r²SCAN", "program": "dft", "known_error": "In our tests on 74 crystals, 83 quadrupole couplings of various elements lay typically 10% from the measured ones, and within 25% four times in five, though small ones can be far off."}, "notes": ["The gradients are for atoms at rest. Vzz is the tensor's principal value of largest size. A coupling is the size of eQVzz/h, for the isotope's tabulated quadrupole moment Q (Stone, IAEA, INDC(NDS)-0833, 2021). A site's number counts its element's sites in the structure's order."], "caution": "Some of these results are doubtful; see the notes after them.", "values": {"sites": {"Mg1": {"Vzz_1e21_V_per_m2": -0.27, "asymmetry": 0.0, "isotope": "25Mg", "quadrupole_coupling_size_MHz": 1.3, "highest_NQR_line_MHz": 0.39}, "Mg2": {"Vzz_1e21_V_per_m2": -0.35, "asymmetry": 0.0, "isotope": "25Mg", "quadrupole_coupling_size_MHz": 1.68, "highest_NQR_line_MHz": 0.503}, "Cu": {"Vzz_1e21_V_per_m2": -4.18, "asymmetry": 0.86, "Vzz_axis": "at right angles to c", "isotope": "63Cu", "quadrupole_coupling_size_MHz": 22.2, "highest_NQR_line_MHz": 12.4}}}, "structure": {"cell": {"a": 5.002, "c": 5.297}, "sites": [["Mg", "2c", "1/3", "2/3", 0], ["Mg", "2e", 0, 0, 0.2551], ["Cu", "3g", 0.5, 0, 0.5]], "relaxed_in": "r²SCAN", "starting_structure": "a calculated one from the Alexandria database"}, "ground_state": {"method": "r²SCAN", "program": "dft", "energy_above_hull_meV_per_atom": 70, "magnetic_order": "none"}, "notes_on_the_results": {"notes": ["By Löwdin's projections, Cu's d orbitals hold 9.83 electrons, and dxy + dx²−y² − (dxz + dyz)/2 − dz² is +0.02, with z along the axis of Vzz. These counts move charge from anions to cations, so they compare only between sites with like neighbours, and to about 0.03 electron. A positive imbalance makes Vzz more positive, but uneven p orbitals, which aren't counted, often outweigh it.", "At Mg1 and Mg2, a coarser mesh of k-points may change the gradient by up to a quarter, or by 0.04 × 10²¹ V/m² where it is small.", "Where the asymmetry is near 1, Vzz's sign and axis say little."]}, "run_times": {"this_property": ["r²SCAN single point with electric field gradients (7 atoms, 16×16×16 k-mesh): 18 s on 16 vCPUs (Intel Xeon).", "r²SCAN single point with electric field gradients (7 atoms, 2,028 k-points): 29 s on 4 vCPUs (Intel Xeon).", "r²SCAN single point (7 atoms, 10×10×10 k-mesh): 22 s on 4 vCPUs (Intel Xeon).", "Together these used 8.2 vCPU-minutes."]}}